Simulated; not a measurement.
{"formula": "K2SeBr6", "space_group": "P4/mnc", "property": "point defect", "of": {"defect": "Sr on K's site"}, "method": {"name": "r²SCAN+rVV10 supercell at one k-point, searched from several starting structures in PBEsol, corrected for its size, and set against HSE06's band edges", "program": "VASP 6.6.1, with our DFT code for the band edges and the permittivity, and pydefect 0.10.1 for the correction"}, "notes": ["Charges from +1 to −3 were calculated, in a supercell of 54 atoms whose images lie 10.1 Å apart. There, at one mean-value k-point, away from Γ, VASP relaxed 20 defect structures with PBEsol, and then, with r²SCAN+rVV10, the best at each charge that the defect held. A relaxation stops, often at its first step in the second functional, once it is predicted to gain under 4 meV more in the first or 8 meV in the second, and that gain is counted. One that runs out of steps may have up to 50 meV left. The size correction (after Kumagai and Oba) uses a static permittivity of 7.9 to 10.6 by axis.", "Only the nearest neighbours are listed, so longer bonds may be left out.", "The remaining notes are on the crystal's structure and ground state.", "The gap of a halide in r²SCAN+rVV10 is typically 25 to 35% too narrow, by our tests."], "caution": "Some of these results are doubtful; see the notes after them.", "values": {"stable_charges": null, "transition_levels": null, "formation_energy_with_fermi_level_at_valence_band_top_eV": null, "formation_energy_with_fermi_level_in_mid_gap_eV": null}, "structure": {"cell": {"a": 7.163, "c": 10.763}, "sites": [["K", "4d", 0, 0.5, 0.25], ["Se", "2a", 0, 0, 0], ["Br", "4e", 0, 0, 0.2403], ["Br", "8h", 0.2053, 0.2957, 0]], "relaxed_in": "r²SCAN+rVV10", "starting_structure": "a calculated one from the Materials Cloud three-dimensional crystals database, as copied in the data set Massive Atomic Diversity"}, "ground_state": {"method": "r²SCAN+rVV10", "program": "our DFT code", "energy_above_hull_meV_per_atom": 0, "magnetic_order": "none"}, "notes_on_the_results": {"notes": ["The band edges are HSE06's, by our DFT code, 2.5 eV apart. Aligned by the mean electrostatic potential, HSE06's valence-band top lies 0.24 eV below r²SCAN+rVV10's, and its conduction-band bottom 0.23 eV above r²SCAN+rVV10's, whose gap is 2.01 eV with the supercell's settings. Unless it is said below, a deep level stays put while those edges move, so its depth changes by that edge's shift.", "The defect's levels aren't settled, since at a charge of −1, −2 and −3 the whole cell rearranged. Started from the same rearrangement, the perfect supercell gains nothing that matters in PBEsol, so the rearrangement is the defect's own, and reaches too far for this cell.", "The study goes on without counting those runs of the defect, so none of the numbers below is settled. That leaves no calculated state at a charge of −2 and −3, though one there may be stable. It may lie far lower, so any formation energy below may be far too high, and any charge beyond those that were calculated is a guess. As the Fermi level rises through the gap, the defect's charge goes from +1 to 0. (+1/0) lies 1.54 eV above the valence-band top and 0.94 eV below the conduction-band bottom: its electron traps itself on and around one Se (one with 6 Br neighbours). That comes from the closed shell's own orbital, counted from the band edge, which avoids the self-interaction that spreads such a carrier. This level moves with that edge, so HSE06's shift is no part of its depth. A missing state could only deepen the donor level.", "At a charge of +1, it has 10 Br at 3.24 to 3.92 Å, where K had 12 Br at 3.40 to 4.02 Å (of which 2 Br are now 4.55 to 4.57 Å away), and lies 0.5 Å off the site. At a charge of 0 the defect has the trapped electron. 40% of its orbital is on one Se, with 44% in all on two Br nearby. The Se's 6 bonds to Br, of 2.57 to 2.62 Å, change by between −0.02 and +0.36 Å.", "Formation energy, not settled: 0.65 eV with the Fermi level in mid-gap (−0.59 eV at the valence-band top and 0.95 eV at the conduction-band bottom), with chemical potentials, counted from the elements at 0 K, of −6.75 eV for Sr and −3.66 eV for K, in equilibrium with elemental Se, solid KBr from the Materials Project and solid KSr₂Br₅ from the Materials Project. By these energies the crystal can't form from Br₂ at 1000 K and 1 bar (−1.08 eV for Br), so the growth that needs the least of that gas is taken, whether or not it is the best. Where the energy is below zero, the defect would form until it had moved the Fermi level.", "At a charge of 0 the defect can capture a hole from the valence-band top, which frees 1.54 eV. Its luminescence isn't settled, since its levels aren't, so these numbers are only for information. The atoms then move, by 10.4 amu^½ Å in mass-weighted distance, and give 0.79 eV to phonons, so the emission peaks at 0.74 eV. Of that relaxation, 0.16 eV is the correction for the cell's size, mostly for the ions' polarisation beyond it. The motion and its forces are only those within the cell. By the forces that set off that motion, the phonons' mean energy is 12 meV, and so the Huang–Rhys factor is 66. That makes the band 0.23 eV wide at half its height in the cold, and 0.48 eV at 300 K. The two states' parabolas cross 0.18 eV up, which is the classical barrier to capture without light. Any error in HSE06's gap passes into these energies.", "At a charge of 0, −1, −2 and −3 at least one starting structure didn't settle, or rearranged the whole cell, and is left out.", "These further numbers aren't settled. States at a charge of −1, −2 and −3 aren't counted, since the whole cell rearranged. If they are counted, then by r²SCAN+rVV10's own states, at +1, 0, −1, −2 and −3, without the trapped one, (0/−1) lies 0.47 eV below the conduction-band bottom, (−1/−2) lies 0.15 eV below the conduction-band bottom and (−2/−3) lies 0.08 eV below the conduction-band bottom.", "Another form of this crystal is 2 meV per atom lower, so this one may be unstable to a distortion that this supercell can't hold."], "on_the_method": {"known_error": "Twenty donors' levels were 0.15 eV from measured ones on average, but the seven deeper than 0.1 eV were 0.4 off and the worst 1.4; formation energies were 0.5 eV off for Schottky and Frenkel pairs, nearly all in halides, and a like calculation of neutral oxygen vacancies was 0.8 eV off."}}, "run_times": {"this_property": ["Our DFT code, r²SCAN single point, 2 runs (18 atoms): 12 s (36 k-points) and 15 s (72 k-points) on 4 vCPUs (AMD EPYC).", "Our DFT code, r²SCAN single point with band energies (18 atoms, 36 k-points, bands at 30 k-points): 11 s on 16 vCPUs (AMD EPYC).", "Our DFT code, r²SCAN single point with band energies (18 atoms, 36 k-points, bands at 13 k-points): 17 s on 4 vCPUs (AMD EPYC).", "Our DFT code, HSE06 single point (18 atoms, 32 k-points): 50 s on 32 vCPUs (Intel Xeon).", "Our DFT code, r²SCAN single point with band energies (18 atoms, 32 k-points, bands at 4 k-points): 13 s on 4 vCPUs (Intel Xeon).", "Our DFT code, r²SCAN DFPT Γ-point phonons, permittivity and Born charges with their ground state (18 atoms, 36 k-points, further k-points of its own for the field's response): 88 s on 16 vCPUs (Intel Xeon).", "pydefect, finite-size charge corrections, 30 runs: 2 to 4 s each on 4 vCPUs (AMD EPYC), summing to 74 s.", "Its runs, timed or not, include those on the perfect crystal, and any on an element, but not those behind its hull of competing phases."]}}